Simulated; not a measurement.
{"formula": "Y3Cu4Si4", "space_group": "Immm", "property": "surface energy and work function", "of": {"face": "(1 0 0)", "termination": "Y3Cu4Si4, with Y3Cu4Si4 at 2.06 Å beneath it as cut"}, "method": {"name": "r²SCAN on a slab", "program": "dft", "known_error": "In our r²SCAN tests, work functions were 0.2 eV too low on average and up to 0.7 (37 faces of 16 crystals), and five elements' mean surface energies within 21% of measurement; compounds' are untested."}, "notes": ["The surface stress is rough: in our test on one face of a metal, it went from 0.8 to 1.9 N/m with the mesh and the thickness.", "The cut breaks 17.9 Y–Cu (2.94 to 3.33 Å), 17.9 Y–Si (2.92 to 2.98 Å) and 9.0 Cu–Si (2.49 Å) bonds per nm², for the two new faces together.", "The slab is bare and stoichiometric. A learned potential (PET-OMat) chose its cut and starting positions, from which r²SCAN relaxed it. A reconstruction may have been missed, and no other thickness was tried."], "values": {"surface_energy_J_per_m2": 1.8, "work_function_eV": 4.06, "tensile_surface_stress_averaged_over_directions_N_per_m": 1.6, "outer_atoms_move_out_from_slab_middle_A": {"Si": 0.06, "Cu": -0.2, "Y": 0.01}}, "structure": {"cell": {"a": 4.129, "b": 6.526, "c": 13.664}, "sites": [["Y", "2a", 0, 0, 0], ["Y", "4j", 0.5, 0, 0.3696], ["Cu", "8l", 0, 0.3107, 0.3315], ["Si", "4h", 0, 0.1842, 0.5], ["Si", "4i", 0, 0, 0.2162]], "relaxed_in": "r²SCAN", "starting_structure": "a calculated one from the Materials Project", "slab": {"atoms": 55, "thickness_A": 10.3, "surface_cell": {"a": 6.53, "b": 13.66, "gamma": 90.0}}}, "ground_state": {"method": "r²SCAN", "program": "dft", "energy_above_hull_meV_per_atom": 13, "magnetic_order": "none"}, "run_times": {"this_property": ["The learned potential PET-OMat, first guess at the structure, which DFT may not use (11 atoms): 11 s on 4 vCPUs (AMD EPYC).", "The learned potential PET-OMat, screening and relaxations of candidate slabs, 3 runs (at most 112 atoms): from 46 s (1 face) to 4.7 min (13 faces) on 16 vCPUs, summing to 6.5 min.", "r²SCAN relaxation in a fixed cell, 4 runs (cell with vacuum, 5 steps): from 34 s (22 atoms, 54 k-points) to 71 s (55 atoms, 20 k-points) on 16 vCPUs (AMD EPYC), summing to 3.8 min.", "r²SCAN single point, 8 runs: from 34 s (11 atoms, 1,092 k-points) to 75 s (55 atoms, 42 k-points, cell with vacuum) on 16 vCPUs (AMD EPYC), summing to 7.2 min.", "Together these used 4.7 vCPU-hours.", "These runs were for 4 cuts of its faces together."]}}